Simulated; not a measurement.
{"formula": "Cs2C2O4", "space_group": "P2_1/c", "property": "Bader charges", "method": {"name": "r²SCAN, with Bader's analysis of the density", "program": "our DFT code", "known_error": "In our tests on over 100 crystals, our DFT code's and VASP's mean charges of an element differed by 0.01 e in the median, and by about 0.3 e at most, in perchlorates, where our DFT code's match a calculation with all the electrons."}, "notes": ["A Bader charge is not an oxidation state: in a salt it's usually smaller, and in an alloy it also counts how the atoms share the space.", "Our own script averages the atoms' charges, and gives any maximum of the density on a bond between two like atoms of a non-metal or metalloid to those atoms.", "The remaining notes are on the crystal's structure and ground state.", "The gap in r²SCAN is typically 20 to 30% too narrow, by our tests."], "caution": "The crystal's structure or ground state is in some doubt; see the notes after the results.", "structure": {"cell": {"a": 6.587, "b": 10.968, "c": 8.641, "beta": 97.28}, "sites": [["Cs", "4e", 0.2144, 0.2018, 0.0177], ["Cs", "4e", 0.2693, 0.5894, 0.1663], ["C", "4e", 0.1894, 0.5563, 0.7754], ["C", "4e", 0.3343, 0.6085, 0.6671], ["O", "4e", 0.046, 0.625, 0.8052], ["O", "4e", 0.2262, 0.0494, 0.3297], ["O", "4e", 0.2768, 0.6072, 0.5227], ["O", "4e", 0.5002, 0.152, 0.7657]], "relaxed_in": "r²SCAN", "starting_structure": "a measured one from the Crystallography Open Database"}, "values": {"mean_charges_e": {"Cs": 0.9, "C": 1.71, "O": -1.31}, "mean_basin_volumes_Å3": {"Cs": 35.9, "C": 4.7, "O": 18.4}}, "ground_state": {"method": "r²SCAN", "program": "our DFT code", "energy_above_hull_meV_per_atom": 19, "magnetic_order": "none"}, "notes_on_the_results": {"notes": ["The remaining notes are on the crystal's structure and ground state.", "Learned potentials relaxed some other structures of this formula and put them higher, and DFT didn't calculate them, so one may still be lower."]}, "run_times": {"this_property": ["Our DFT code, r²SCAN single point with Bader charges (32 atoms, 72 k-points): 22 s on 16 vCPUs (AMD EPYC)."]}}